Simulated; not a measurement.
{"formula": "Rb2AmP4O12", "space_group": "I-4", "property": "relaxed structure and formation energy", "method": {"name": "r²SCAN", "program": "dft", "known_error": "On compounds of Pa to Cm in our tests, with or without rVV10, it missed over 50 measured formation enthalpies by 0.07 to 0.08 eV per atom and 147 volumes by 2.2% on average."}, "notes": ["DFT took every step of the relaxation. No distortion of lower symmetry was looked for, except any that an order of spins or orbitals brings, so the crystal may be unstable against one.", "The values with spin–orbit coupling rest on a further run, with no atom moved and the spins started along c. All the others leave it out. With Pa to Cm we haven't tested the coupling's effect on the formation energy against measurement, and it can differ much between functionals and between programs.", "The hull is built from a list of measured and predicted phases of these elements, in the same method. Most of those were relaxed by a learned potential and then loosely by DFT, which in a few left the potential's cell as it was.", "In our tests the cohesive energies of Th to Cm missed by up to 1 eV per atom.", "The density takes Am's mass number as 243.", "A label such as O1 counts that element's sites, in the structure's order.", "Our list of phases has no other structure of this formula, so none was compared.", "Nearly all the compounds of Am from which the hull is built are copies of like elements' compounds, so a missing competing phase is likelier than usual.", "A partly filled 5f shell has several states in r²SCAN, and a calculation can end in one that is up to 0.1 eV per atom above the lowest, with another gap and another ranking of the magnetic orders. In our tests against measurement, r²SCAN bound trivalent americium too weakly, by about 0.8 eV for each Am atom, and tetravalent by 0.4. So it can make americium divalent where it really isn't.", "The moments on americium are the spins alone, without the orbital moment. In trivalent americium, the usual kind, the orbital moment cancels the spin, so americium may really have no moment.", "Americium has no stable isotope, so this crystal is radioactive.", "Its two gaps alone don't show whether spin–orbit coupling has inverted the bands.", "With spin–orbit coupling a gap in r²SCAN is usually too narrow, unless the bands are inverted, so it needn't be nearer the real one than the gap without.", "r²SCAN can choose the wrong magnetic order, or give one to a crystal that really has none."], "caution": "Some of these results are doubtful; see the notes after them.", "structure": {"cell": {"a": 7.591, "c": 10.359}, "sites": [["Rb", "4e", 0, 0, 0.1729], ["Am", "2c", 0, 0.5, 0.25], ["P", "8g", 0.157, 0.2142, 0.5311], ["O", "8g", 0.0501, 0.8093, 0.5652], ["O", "8g", 0.1224, 0.6863, 0.0444], ["O", "8g", 0.1859, 0.7498, 0.3439]], "relaxed_in": "r²SCAN", "before_relaxation": {"source": "a guess, made by putting other elements into another crystal's structure, with its cell estimated from like compounds, by learned potentials and a fit to DFT's volumes", "left_out_as_compressed": true, "compared_with": "the relaxed cell, which is over 3% larger"}}, "values": {"formation_energy_eV_per_atom": -2.529, "energy_above_hull_meV_per_atom": 42, "cohesive_energy_eV_per_atom": 5.24, "band_gap_eV": 0.7, "gap_is_direct": true, "least_direct_gap_eV": 0.7, "density_g_per_cm3": 4.06, "volume_Å3_per_atom": 15.71, "magnetic_order": "ferromagnetic", "kind_of_order_is_decided_in_this_method": false, "net_moment_μB_per_formula_unit": 7.0, "formation_energy_with_spin_orbit_eV_per_atom": -2.516, "band_gap_with_spin_orbit_eV": 0.15, "dimensions_of_bonding": 3, "is_polar": false, "nearest_neighbours_Å": {"P–O": 1.48, "Am–O": 2.56, "Rb–O": 2.88}, "neighbours": {"Rb": "10 O at 2.88 to 3.41 Å", "Am": "8 O (4 at 2.56 and 4 at 2.72 Å) [AmO₈ triangular dodecahedron]", "P": "4 O (1 at 1.48, 1 at 1.49 and 2 at 1.62 Å)", "O1": "2 P at 1.62 Å (129° apart) and 1 Rb at 3.10 Å", "O2": "1 P at 1.48 Å, 1 Am at 2.72 Å and 2 Rb at 2.88 and 3.41 Å", "O3": "1 P at 1.49 Å, 1 Am at 2.56 Å and 2 Rb at 2.96 and 3.05 Å"}, "shortest_distances_of_other_pairs_Å": {"Rb–Rb": 3.58, "Rb–P": 3.67, "Rb–Am": 3.88}, "lowest_mixture_of_other_formulas": [{"formula": "RbPO3", "space_group": "P2_1/c", "share_of_atoms": 0.421, "formation_energy_eV_per_atom": -2.446, "structure_is_from": "the Materials Project"}, {"formula": "RbAmP4O12", "space_group": "C2/c", "share_of_atoms": 0.379, "formation_energy_eV_per_atom": -2.568, "structure_is_by_analogy": true}, {"formula": "AmPO4", "space_group": "P2_1/c", "share_of_atoms": 0.19, "formation_energy_eV_per_atom": -2.998, "structure_is_by_analogy": true}, {"formula": "P", "share_of_atoms": 0.011}], "energy_above_that_mixture_meV_per_atom": 42}, "notes_on_the_results": {"notes": ["Through its 8 O, Am shares corners with 8 P. Through its 4 O, P shares corners with 2 Am and 2 P (P–O–P 129°). That count leaves out Rb.", "The formation energy is relative to bcc Rb, distorted double hcp Am (antiferromagnetic in r²SCAN, unlike the real metal), black P (measured enthalpies usually start from red P or else from white P, which lies higher) and O₂ molecules.", "The relaxed crystal is itself among the listed phases, one built by analogy with a form of Rb₂SrP₄O₁₂.", "The magnetic order is undecided, since the lowest states are too close to rank with confidence. The spins lie 7.5 Å or more apart and hardly couple, so they would be paramagnetic at all but the lowest temperatures.", "The gap depends on the order: in r²SCAN and on the same k-points, another state, with opposed spins and no net moment, has a gap that is 0.06 eV wider.", "The band gap is direct, at Γ. Both edges of the gap belong to the majority spin. r²SCAN puts the filled 5f levels of americium too high and the empty ones too low, so the real gap may be much wider than r²SCAN's, as it was by 1.5 to 2 eV in our tests of three dioxides."]}, "run_times": {"relaxation_and_ground_state": ["r²SCAN single point, 2 runs (19 atoms, spin-polarised): 36 s (3×3×3 k-mesh) and 2.3 min (4×4×4 k-mesh, light settings) on 4 vCPUs (Intel Xeon).", "r²SCAN single point, 5 runs (spin-polarised): from 17 s (19 atoms, 5×5×5 k-mesh) to 85 s (38 atoms, 64 k-points) on 16 vCPUs, summing to 3.5 min.", "r²SCAN relaxation (19 atoms, 4×4×4 k-mesh, spin-polarised, 9 steps): 2.2 min on 16 vCPUs (Intel Xeon).", "r²SCAN single point with band energies, 3 runs (19 atoms, spin-polarised): from 39 s (4×4×4 k-mesh, bands at 11 k-points) to 54 s (128 k-points, bands at 76 k-points) on 16 vCPUs, summing to 2.4 min.", "r²SCAN+SOC single point with band energies, 2 runs (19 atoms, 4×4×4 k-mesh): 3.2 min (bands at 11 k-points) and 8.2 min (with a search for the band edges over many further k-points) on 16 vCPUs (Intel Xeon).", "Together these used 5.4 vCPU-hours."]}}